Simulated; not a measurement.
{"formula": "Pt2Te", "space_group": "C2/m", "property": "optical response and colour of a metal", "method": {"name": "r²SCAN", "program": "dft", "known_error": "In our tests on 21 metals, its reflectance near 633 nm missed the measured one by 4 percentage points in the median, but by 19 to 28 in copper, TiN and AuAl₂, and in an earlier test by 38 in VN."}, "notes": ["The spectrum is that of independent particles, without local fields or spin–orbit coupling. The free electrons' damping isn't calculated, but taken as 0.1 eV. The transitions between bands are smeared by 0.1 eV, and their lifetimes, which would smooth peaks and dips, are left out.", "A reflectance is a flat surface's at normal incidence, and the colour is that of its mirror reflection in daylight. They and ε are means over polarisations. The film is free-standing and has that mean ε, and the sunlight is AM1.5G. The sphere is far smaller than the wavelength, and a value for a range is a mean over photon energy.", "The lowest plasmon is taken as the first energy at which ε₁ rises through zero with an ε₂ under 2, or under 5 if that zero is sharp. The strongest peak of energy loss can lie far higher. Over 8 eV ε₁ often grazes zero, so the plasmon can be many eV wide, and another zero could have counted. Its energy hasn't been tested against measurement."], "values": {"unscreened_plasma_energy_of_free_electrons_eV": 6.0, "least_unscreened_plasma_energy_over_polarisations_eV": 5.14, "polarisation_of_plasmon_and_onset": "in the direction in which the crystal conducts best", "lowest_plasmon_eV": 11.37, "interband_onset_eV": null, "reflectance_percent": {"450 nm": 57, "550 nm": 61, "633 nm": 63, "650 nm": 64}, "permittivity_at_633_nm": {"ε1": -8.1, "ε2": 21}, "interband_ε2": {"0.5 eV": 91, "0.75 eV": 70, "1 eV": 48, "1.25 eV": 33, "1.5 eV": 28, "2 eV": 21, "3 eV": 15, "5 eV": 7.8}, "plasmonic_quality_−ε1/ε2_at_633_nm": 0.38, "colour_CIELAB": {"L*": 82, "a*": 0, "b*": 3, "C*": 3}, "sunlight_absorbed_by_an_opaque_piece_percent": 32, "daylight_through_a_10_nm_film_percent": 21, "width_of_hyperbolic_range_eV": 0.0, "absorption_of_a_small_sphere_in_water_um2_per_um3": {"400 to 700 nm": 14, "700 to 1350 nm": 3.6}, "mean_interband_ε2_from_800_to_2500_nm": 51}, "structure": {"cell": {"a": 11.647, "b": 3.826, "c": 5.274, "beta": 99.16}, "sites": [["Pt", "4i", 0.0176, 0, 0.2576], ["Pt", "4i", 0.3181, 0, 0.672], ["Te", "4i", 0.3636, 0, 0.1945]], "relaxed_in": "r²SCAN", "starting_structure": "a calculated one from the Alexandria database"}, "ground_state": {"method": "r²SCAN", "program": "dft", "energy_above_hull_meV_per_atom": 75, "magnetic_order": "none"}, "notes_on_the_results": {"notes": ["The free electrons' plasma energy is 6.00 eV (7.4 along c, 5.2 along b and 5.1 perpendicular to the bc plane). The plasmon is given for light polarised in the direction in which the crystal conducts best. With the transitions between bands, the lowest plasmon lies at 11.37 eV, where that polarisation's ε₁ rises through zero and ε₂, with the free electrons' part, is 1.8.", "For light polarised in the direction in which the crystal conducts best, the ε₂ of the transitions between bands is already over 1 at 0.3 eV, the lowest energy that is looked at, so no onset is given. A clear window, in which it stays under 1 just above the plasmon, is looked for only where the plasmon lies under 5 eV.", "At 633 nm, depending on the polarisation, the reflectance runs from 61 to 68%, a contrast of 7 points.", "The absorption of a small sphere of it in water has no strong, clear peak between 0.5 and 5 eV, but rises to 68 μm² per μm³ by 5 eV. The sphere's plasmon needs ε₁ near −3.5 and a small ε₂."]}, "run_times": {"this_property": ["r²SCAN single point with independent-particle optics (6 atoms, 576 k-points, 109 bands, k·p interpolation between the k-points): 2.7 min on 4 vCPUs (AMD EPYC)."]}}